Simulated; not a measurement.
{"formula": "Ag2Pb2NpO6", "space_group": "C2/m", "property": "refractive index and optical absorption", "method": {"name": "r²SCAN by independent particles, moved to HSE06's gap, without excitons, local fields, phonons or spin–orbit coupling", "program": "dft", "known_error": "We have no test on magnets, and in our tests on 54 other crystals with direct gaps over 1.2 eV, it missed the refractive index measured below the gap by 3% on average."}, "notes": ["In a magnet one shift for all transitions is crude, and those within an ion's own shell, which colour many such crystals, are missing. With Pb and Np, spin–orbit coupling could lower the edge by anything from almost nothing to about 1.2 eV, and no value from this spectrum is corrected for that. If p, d or f levels of Pb and Np form a band edge, spin–orbit coupling mixes them, which can brighten a weak or forbidden transition, though not one that parity forbids, and can shrink the spread between polarisations. r²SCAN misplaces the f levels of Np, so the transitions from or to them are unreliable.", "Spin–orbit coupling, which is left out, splits a partly filled f shell, and may change the gap and this spectrum markedly.", "The onsets share the error of HSE06's gap. We have no test on such magnets, and in our tests on four magnetic dioxides of actinides HSE06 missed the measured gap by 0.3 eV on average.", "Coordinates of k are in the reciprocal axes of the conventional cell.", "The remaining notes are on the crystal's structure and ground state.", "A partly filled 5f shell has several states in r²SCAN, and a calculation can end in one that is up to 0.1 eV per atom above the lowest, with another gap and another ranking of the magnetic orders.", "The ground state's moments on neptunium are the spins alone, without the orbital moments that spin–orbit coupling brings. The real moments on neptunium, and their order, may be quite different, or they may vanish.", "r²SCAN puts the filled 5f levels of neptunium too high and the empty ones too low, so the real gap may be much wider than r²SCAN's, as it was by 1.5 to 2 eV in our tests of three dioxides.", "With spin–orbit coupling a gap in r²SCAN is usually too narrow, so it needn't be nearer the real one than the gap without.", "r²SCAN can choose the wrong magnetic order, or give one to a crystal that really has none."], "caution": "The crystal's structure or ground state is in some doubt; see the notes after the results.", "structure": {"cell": {"a": 6.657, "b": 10.732, "c": 6.396, "beta": 104.7}, "sites": [["Ag", "4g", 0, 0.1522, 0], ["Pb", "4h", 0, 0.3292, 0.5], ["Np", "2c", 0, 0, 0.5], ["O", "4i", 0.2606, 0, 0.6885], ["O", "8j", 0.1102, 0.1581, 0.3309]], "relaxed_in": "r²SCAN", "starting_structure": "a calculated one from the Alexandria database"}, "values": {"refractive_index_at_long_wavelengths": 2.07, "electronic_permittivity": 4.3, "refractive_index_at_589_nm": 2.15, "refractive_index_at_589_nm_by_polarisation": {"along c": 2.08, "perpendicular to the bc plane": 2.16, "along b": 2.21}, "birefringence_at_long_wavelengths": 0.111, "birefringence_at_589_nm": 0.135, "abbe_number": 18, "onset_of_direct_absorption_at_1_per_μm_eV": 3.53, "onset_above_band_gap_eV": 0.57, "onset_of_direct_absorption_at_10_per_μm_eV": 3.74, "direct_absorption_at_589_nm_per_μm": 0, "efficiency_of_an_ideal_solar_cell_0.5_μm_thick_by_direct_absorption_percent": 1.5}, "ground_state": {"method": "r²SCAN", "program": "dft", "energy_above_hull_meV_per_atom": 80, "magnetic_order": "ferromagnetic", "kind_of_order_is_decided_in_this_method": false}, "notes_on_the_results": {"notes": ["Every transition is moved up by 1.36 eV, which makes the least direct gap 3.16 eV, as in HSE06. The band gap in HSE06 is 2.95 eV, and without a phonon or the flip of a spin nothing is absorbed between the two.", "The transition across r²SCAN's least direct gap, at the zone-boundary point k = (0, 0, 0.5), is forbidden or nearly so: its Kane energy 2|p|²/m is under 0.01 eV. The first transition at that point whose mean Kane energy is 1 eV or more lies 3.05 eV higher.", "Direct absorption that is under 1 per μm, but can still matter in a thick piece, begins at the least direct gap of 3.16 eV.", "Some polarisation reaches 1 per μm at 3.43 eV, and at 3.68 eV all of them do, a spread of 0.26 eV. The first polarisation lies along b and the last nearly perpendicular to the bc plane, 90° apart.", "Up to 10 eV, the mean ε₂, smoothed by 0.1 eV, has peaks of 5.2 at 7.3 eV and 4.9 at 8.3 eV.", "Sunlight (AM1.5G) offers 2.1 mA/cm² above the band gap of 2.95 eV, of which a film 500 nm thick on a mirror, with no reflection at its front, absorbs 0.6 by direct transitions. With only the radiative loss of a perfect absorber with that gap, a film's efficiency would be 1.5%.", "The remaining notes are on the crystal's structure and ground state.", "The magnetic order is undecided, since the lowest states are too close to rank with confidence.", "The gap depends on the order: in r²SCAN and on the same k-points, another state, with opposed spins and no net moment, has a gap that is 0.10 eV wider."]}, "run_times": {"this_property": ["HSE06 single point with band energies, 2 runs (11 atoms, 30 k-points, bands at 5 k-points, spin-polarised): 81 s to 4.1 min each on 16 vCPUs.", "PBEsol+U single point, 2 runs (11 atoms, 18 k-points, spin-polarised): 14 to 15 s each on 4 vCPUs (Intel Xeon).", "PBEsol+U search for the lowest filling of the orbitals (11 atoms, 18 k-points, spin-polarised, light settings): 13 s on 4 vCPUs (Intel Xeon).", "r²SCAN single point with independent-particle optics, 2 runs (11 atoms, 192 k-points, spin-polarised): 56 s (1 k-point for the optics, 31 empty bands) and 8.4 min (55 empty bands, k·p interpolation between the k-points) on 16 vCPUs (Intel Xeon).", "Together these used 4.0 vCPU-hours."]}}